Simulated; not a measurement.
{"formula": "MnFeO(BO3)", "space_group": "Pnma", "property": "electric field gradients and quadrupole couplings", "method": {"name": "r²SCAN+U (U = 1.7 eV on Mn and 2.5 eV on Fe)", "program": "dft", "known_error": "In our tests on 74 crystals, none a known magnet or with a U, 83 quadrupole couplings lay typically 10% from the measured ones, but small ones can be far off, and in four salts with nearly degenerate d orbitals Fe's Mössbauer splittings were mostly 1.6 to 3 times too large."}, "notes": ["The gradients are for atoms at rest. Vzz is the tensor's principal value of largest size. A coupling is the size of eQVzz/h, for the isotope's tabulated quadrupole moment Q (Stone, IAEA, INDC(NDS)-0833, 2021). A site's number counts its element's sites in the structure's order.", "The gradients are those of the magnetic state, whose order, uneven filling of the orbitals or slight distortion can give a site a gradient or an asymmetry that the structure's symmetry forbids. Where it makes a site's atoms differ, the largest is given. An NQR line leaves out the hyperfine field of that order, which would split it.", "The remaining notes are on the crystal's structure and ground state.", "In our tests on oxides, the gap in r²SCAN with a U missed measured ones by 0.5 eV on average, and was about as often too wide as too narrow.", "r²SCAN+U can choose the wrong magnetic order, or give one to a crystal that really has none."], "values": {"sites": {"Mn": {"Vzz_1e21_V_per_m2": 2.19, "asymmetry": 0.32, "isotope": "55Mn", "quadrupole_coupling_size_MHz": 17.5, "highest_NQR_line_MHz": 5.15}, "Fe": {"Vzz_1e21_V_per_m2": 5.16, "asymmetry": 0.4}, "B": {"Vzz_1e21_V_per_m2": 2.7, "asymmetry": 0.23, "Vzz_axis": "along b", "isotope": "11B", "quadrupole_coupling_size_MHz": 2.65, "highest_NQR_line_MHz": 1.34}, "O1": {"Vzz_1e21_V_per_m2": -0.51, "asymmetry": 0.25, "isotope": "17O", "quadrupole_coupling_size_MHz": 0.319, "highest_NQR_line_MHz": 0.094}, "O2": {"Vzz_1e21_V_per_m2": -8.53, "asymmetry": 0.4, "isotope": "17O", "quadrupole_coupling_size_MHz": 5.28, "highest_NQR_line_MHz": 1.54}, "O3": {"Vzz_1e21_V_per_m2": 4.66, "asymmetry": 0.55, "isotope": "17O", "quadrupole_coupling_size_MHz": 2.88, "highest_NQR_line_MHz": 0.821}, "O4": {"Vzz_1e21_V_per_m2": -6.33, "asymmetry": 0.51, "isotope": "17O", "quadrupole_coupling_size_MHz": 3.92, "highest_NQR_line_MHz": 1.12}}}, "structure": {"cell": {"a": 9.55, "b": 3.158, "c": 9.453}, "sites": [["Mn", "4c", 0.0976, 0.25, 0.1823], ["Fe", "4c", 0.116, 0.25, 0.5641], ["B", "4c", 0.1733, 0.25, 0.8678], ["O", "4c", 0.0047, 0.25, 0.3842], ["O", "4c", 0.0326, 0.25, 0.8729], ["O", "4c", 0.2432, 0.25, 0.7387], ["O", "4c", 0.2495, 0.25, 0.9941]], "relaxed_in": "r²SCAN+U (U = 1.7 eV on Mn and 2.5 eV on Fe)", "starting_structure": "a calculated one from the Materials Project"}, "ground_state": {"method": "r²SCAN+U", "program": "dft", "energy_above_hull_meV_per_atom": 10, "magnetic_order": "ferrimagnetic"}, "notes_on_the_results": {"notes": ["By Löwdin's projections, B's p orbital along the axis of Vzz holds 0.55 electrons, and the two across it 0.64 each on average. These counts move charge from anions to cations, so they compare only between sites with like neighbours, and to about 0.03 electron. In our tests an imbalance of under 0.2 electron followed the gradient poorly.", "The remaining notes are on the crystal's structure and ground state.", "The crystal's relaxation began in space group Pm with 28 atoms in the primitive cell, and ended within 0.03 Å of the higher symmetry of space group Pnma."]}, "run_times": {"this_property": ["r²SCAN+U single point with electric field gradients (28 atoms, 144 k-points, spin-polarised): 59 s on 16 vCPUs (AMD EPYC).", "r²SCAN+U single point (28 atoms, 144 k-points, spin-polarised): 88 s on 16 vCPUs (AMD EPYC).", "Together these used 39 vCPU-minutes."]}}